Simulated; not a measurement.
{"formula": "CuInP2S6", "space_group": "Cc", "property": "band gap under pressure", "method": {"name": "r²SCAN+rVV10, from cells of slightly less and more volume with the shape and atoms relaxed, at 0 K", "program": "dft", "known_error": "In our tests of r²SCAN on nine mostly stiff crystals without moments, the gap's dE/d ln V was on average 1.0 eV from the measured one and its dE/dP 7 meV per GPa, though a soft crystal's error per GPa can be many times that."}, "notes": ["Its molecules, chains or layers are only weakly bound to one another, so the modulus, and any slope per GPa, is rough.", "The remaining notes are on the crystal's structure and ground state.", "r²SCAN+rVV10 puts Cu's and Ag's filled d levels too high, so such a compound's gap is typically 0.6 to 1.1 eV too narrow, and can close."], "values": {"gap_slope_with_pressure_meV_per_GPa": 67.4, "gap_slope_with_log_volume_eV": -1.84, "least_direct_gap_slope_with_log_volume_eV": -1.86, "hydrostatic_bulk_modulus_GPa": 27.3}, "structure": {"cell": {"a": 6.092, "b": 10.552, "c": 13.259, "beta": 98.86}, "sites": [["Cu", "4a", 0, 0.0852, 0], ["In", "4a", 0.0405, 0.2483, 0.6358], ["P", "4a", 0.0101, 0.418, 0.0356], ["P", "4a", 0.0626, 0.4172, 0.206], ["S", "4a", 0.1343, 0.4137, 0.4914], ["S", "4a", 0.1741, 0.0971, 0.4891], ["S", "4a", 0.1786, 0.2659, 0.9888], ["S", "4a", 0.396, 0.4245, 0.2485], ["S", "4a", 0.4016, 0.073, 0.2442], ["S", "4a", 0.4282, 0.2469, 0.7451]], "relaxed_in": "r²SCAN+rVV10", "starting_structure": "a calculated one from the Open Quantum Materials Database"}, "ground_state": {"method": "r²SCAN+rVV10", "program": "dft", "energy_above_hull_meV_per_atom": 1, "band_gap_eV": 1.92, "magnetic_order": "none"}, "notes_on_the_results": {"notes": ["With 2% less and more volume (steps of 0.02 in ln V), and the shape and atoms relaxed, the pressure changes by +0.60 and −0.50 GPa, which is a bulk modulus of 27.3 GPa. Each 1% of volume changes a by 0.14%, b by 0.14% and c by 0.69%, and the angles too.", "The r²SCAN+rVV10 gap changes by +38 meV when squeezed and by −36 meV when stretched, so dE/d ln V is −1.84 eV and dE/dP is 67.4 meV per GPa.", "The least direct gap changes by +38 meV when squeezed and by −36 meV when stretched, so its dE/d ln V is −1.86 eV and its dE/dP is 68.2 meV per GPa."]}, "run_times": {"this_property": ["r²SCAN+rVV10 relaxation in a fixed cell, 7 runs (20 atoms, 108 k-points): from 23 s (1 step) to 70 s (6 steps) on 16 vCPUs (AMD EPYC), summing to 6.1 min.", "r²SCAN+rVV10 single point with band energies, 3 runs (20 atoms): from 13 s (32 k-points, bands at 33 k-points) to 15 s (30 k-points, bands at 32 k-points) on 16 vCPUs (AMD EPYC), summing to 43 s.", "Together these used 1.8 vCPU-hours."]}}